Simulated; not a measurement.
{"formula": "La2Si3O9", "space_group": "P6_3/m", "property": "lattice thermal conductivity", "of": {"temperature_K": 600}, "method": {"name": "the phonons' Boltzmann equation with three-phonon, four-phonon and isotope scattering, and wave-like tunnelling between branches, on forces from r²SCAN", "program": "The DFT code, phono3py 4.13 and FourPhonon 1.3, with our own scripts for the force constants", "known_error": "In our test of r²SCAN near 300 K on 7 crystals with such strongly damped phonons, it was typically a factor of 1.4 from the measured value, and mostly too low."}, "notes": ["The crystal is taken as perfectly ordered, and any mixing of its elements on one kind of site, as in a solid solution, would usually lower the conductivity, and greatly if their masses differ widely.", "The conductivity is a mean over directions, for the perfect lattice as it is at 0 K, whether or not that survives to this temperature.", "The force constants were fitted to the forces in 50 randomly displaced supercells, with Born charges found by perturbation theory with r²SCAN.", "The strongest bonds set the cubic forces' share, which says little of a loosely held atom.", "The carriers' medians are weighted by the heat that each mode carries, and that of the free path needn't be the product of the other two. These medians follow whichever modes still carry the heat, so more scattering can raise them.", "Branches are counted from the lowest at each wavevector.", "The phonons' mesh has 245 wavevectors, and a listed mode's share of the heat is that of all its equivalent wavevectors together. The modes nearest Γ also stand for the longer waves that the mesh misses, so their shares, and those of the lowest frequencies, depend on the mesh. The four-phonon rates are sampled at random, so the lifetime and share of a mode that is scattered mostly that way can be far off.", "Tunnelling between branches is in the conductivity, and is left out of the shares of the heat and of the medians.", "The grains' walls are taken to scatter every phonon. The values by axis within one grain have the bulk crystal's tunnelling.", "An element's sites are numbered in the order in which the structure lists them.", "Wavevectors q are in the reciprocal axes of the conventional cell.", "The remaining notes are on the crystal's structure and ground state.", "The gap in r²SCAN is typically 20 to 30% too narrow, by our tests."], "caution": "Some of these results are doubtful; see the notes after them.", "structure": {"cell": {"a": 6.786, "c": 10.161}, "sites": [["La", "4f", "1/3", "2/3", 0.0272], ["Si", "6h", 0.2738, 0.0398, 0.25], ["O", "6h", 0.0338, 0.7938, 0.25], ["O", "12i", 0.0419, 0.6362, 0.6175]], "relaxed_in": "r²SCAN", "starting_structure": "a calculated one from the Materials Project"}, "values": {"conductivity_W_per_m_K": 1.7, "conductivity_by_axis_W_per_m_K": {"a": 1.8, "b": 1.8, "c": 1.6}, "isotopically_pure_conductivity_W_per_m_K": 1.7, "conductivity_in_100_nm_grains_W_per_m_K": 1.6, "conductivity_by_axis_within_one_100_nm_grain_W_per_m_K": {"a": 1.6, "b": 1.6, "c": 1.5}, "frequency_below_which_heat_is_carried_in_100_nm_grains_cm-1": {"50%": 72, "90%": 459}, "percent_of_heat_by_the_lowest_three_branches_in_100_nm_grains": 44, "lattice_thermal_diffusivity_mm2_per_s": 0.69, "isochoric_heat_capacity_MJ_per_m3_K": 2.51, "heat_carriers": {"median_free_path_nm": 4.6, "median_speed_km_per_s": 2.2, "median_lifetime_ps": 2.3, "percent_of_heat_capacity_that_carries_half_the_heat": 1.9}, "frequency_below_which_heat_is_carried_cm-1": {"50%": 65, "90%": 445}, "percent_of_heat_by_frequency_cm-1": {"0 to 100": 61, "100 to 200": 16, "200 to 300": 6, "300 to 400": 3, "400 to 500": 7, "500 to 600": 1, "600 to 700": 0, "700 to 800": 1, "over 800": 4}, "percent_of_heat_by_branch": {"1": 15, "2": 18, "3": 16, "4": 3, "5": 6, "6": 2, "7 to 84": 40}, "modes_that_carry_the_most_heat": [{"branch": 2, "at": "q = (1/7, 0, 0)", "equivalent_wavevectors": 6, "frequency_cm-1": 24, "speed_km_per_s": 2.9, "lifetime_ps": 19, "percent_of_heat": 6.0}, {"branch": 3, "at": "q = (1/7, 0, 0)", "equivalent_wavevectors": 6, "frequency_cm-1": 40, "speed_km_per_s": 4.6, "lifetime_ps": 6.7, "percent_of_heat": 5.6}, {"branch": 2, "at": "q = (1/7, 0, 1/5)", "equivalent_wavevectors": 12, "frequency_cm-1": 31, "speed_km_per_s": 2.8, "lifetime_ps": 10, "percent_of_heat": 5.5}, {"branch": 1, "at": "q = (1/7, 0, 1/5)", "equivalent_wavevectors": 12, "frequency_cm-1": 28, "speed_km_per_s": 2.4, "lifetime_ps": 9.8, "percent_of_heat": 3.7}, {"branch": 3, "at": "q = (0, 0, 1/5)", "equivalent_wavevectors": 2, "frequency_cm-1": 33, "speed_km_per_s": 4.9, "lifetime_ps": 10, "percent_of_heat": 2.8}, {"branch": 3, "at": "q = (1/7, 0, 1/5)", "equivalent_wavevectors": 12, "frequency_cm-1": 48, "speed_km_per_s": 4.0, "lifetime_ps": 2.1, "percent_of_heat": 2.2}, {"branch": 1, "at": "q = (1/7, 0, 0)", "equivalent_wavevectors": 6, "frequency_cm-1": 19, "speed_km_per_s": 2.3, "lifetime_ps": 8.6, "percent_of_heat": 1.7}, {"branch": 2, "at": "q = (1/7, 1/7, 1/5)", "equivalent_wavevectors": 12, "frequency_cm-1": 41, "speed_km_per_s": 2.3, "lifetime_ps": 5.2, "percent_of_heat": 1.5}], "heat_capacity_weighted_anharmonic_linewidth_percent_of_frequency": 4.4, "cubic_forces_at_classical_thermal_displacements_percent_of_harmonic": 19, "four_phonon_percent_of_heat_carrying_phonons_scattering": 23, "tunnelling_percent_of_conductivity": 31}, "ground_state": {"method": "r²SCAN", "program": "dft", "energy_above_hull_meV_per_atom": 43, "magnetic_order": "none"}, "notes_on_the_results": {"notes": ["The conductivity would be 29% higher without four-phonon scattering, and unchanged in the relaxation-time approximation.", "Our own correction for the longest sound waves, which phono3py's mesh samples poorly, gives 8% of the conductivity.", "Tunnelling isn't calculated again for the mean values without four-phonon scattering, with one isotope of each element and in grains, but is held at 0.53 W/(m K).", "By the fitted force constants, the lowest optical mode at Γ is 71 cm⁻¹, moving the atoms mostly perpendicular to c, with 82% of its kinetic energy on La and 18% on O; and the lowest mode of the waves that double the cell, at A, is 44 cm⁻¹, moving the atoms mostly perpendicular to c, with 62% of its kinetic energy on La, 27% on O (17% on O2) and 12% on Si.", "At 600 K its phonons are strongly damped. Heat then also shifts their frequencies, which is left out, and can change the value by a third or more.", "A separate calculation of its harmonic spectrum, by frozen waves, found no imaginary mode at its own wavevectors.", "The remaining notes are on the crystal's structure and ground state.", "Learned potentials relaxed some other structures of this formula and put them higher, and DFT didn't calculate them, so one may still be lower."]}, "run_times": {"this_property": ["Drawing of randomly displaced supercells: 2 s on 4 vCPUs (Intel Xeon).", "r²SCAN single point, 44 runs: from 10 s (140 atoms, 1 k-point) to 40 s (140 atoms, 4 k-points) on 16 vCPUs (AMD EPYC), summing to 13 min.", "r²SCAN single point, 10 runs: from 13 s (84 atoms, 1 k-point) to 27 s (112 atoms, 1 k-point) on 4 vCPUs (AMD EPYC), summing to 3.2 min.", "r²SCAN DFPT permittivity and Born charges with their ground state (28 atoms, 48 k-points, further k-points of its own for the field's response): 12 s on 16 vCPUs (AMD EPYC).", "phono3py and FourPhonon, phonon Boltzmann transport with three-phonon scattering and randomly sampled four-phonon processes, after a fit of force constants to given forces (28 atoms, 245 three-phonon q-points): 3.6 min on 16 vCPUs (Intel Xeon).", "Together these used 4.6 vCPU-hours."]}}